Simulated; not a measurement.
{"about": "The threshold displacement energy is the least kinetic energy that one atom of a crystal has to be given for a defect to be left behind. It decides which ions and electrons damage the crystal in plasma etching, ion implantation and electron microscopy, and it depends strongly on the direction of the kick.", "case": "Se, bonded to 3 W, in WSe2 (2H structure), kicked in one direction (random direction 6, along [0.8 −1 0.2 −0.14], 60° from pointing at a bonded neighbour)", "series": ["Displacing Se, bonded to 3 W, in WSe2 (2H structure), as the kick's direction (indexed in hexagonal axes) changes", "Displacing an atom X, bonded to 3 A, in crystals AX2 of the 2H structure, with the kick's direction fixed (random direction 6, along [0.8 −1 0.2 −0.14], 60° from pointing at a bonded neighbour), as the crystal changes"], "method": "Born–Oppenheimer molecular dynamics in r²SCAN, in VASP (plane waves to 300 eV, the PAW files W_sv, Se, the Γ point alone, no spin, and Gaussian smearing of 0.1 eV), in a cell of 150 atoms at the lattice constants of r²SCAN+rVV10. One atom of the relaxed crystal is given the kick, and our own velocity Verlet integrator moves the atoms on VASP's forces. Friction on the half of the atoms that lie farthest from the kick stands in for the rest of the crystal. A trajectory ends once every atom is back on a site of its own element, though not necessarily its first one, or once the damage has stopped changing. What is left is then relaxed, and counts as damage if an atom is still out of place and the cell lies over 0.5 eV above the perfect one. The kick is raised in strides of 20%, or more while no atom gets far, and the first stride that leaves damage is halved. Where an atom first went over 1.8 bonds and came back, at under two thirds of the threshold, the kicks 9.5% on either side are tried too. This is the bulk crystal, in which the next layer stops an atom that would leave a monolayer.", "limits": "The nuclei are classical and start at rest, with no thermal or zero-point motion, which would blur the threshold. The electrons stay in their lowest state without spin, so excited states and doping play no part. The cell as a whole is neutral, though a vacancy and an interstitial in it can take opposite charges. Damage counts as lasting if it's still there at the end, however small the barrier to its healing, so much of it may not survive at room temperature. A stronger kick doesn't always leave more damage, and a narrow window of damage can be missed between the kicks that were tried, or below them.", "tests_of_the_method": "The cell's size, the friction and the rules for ending a trajectory were tested without DFT, on 180 thresholds in eight classical models of Si, diamond, SiC, GaN, CdTe, quartz and MgO, against longer runs in cells of about 4,000 atoms with no friction, and with the damage relaxed in both. Of the thresholds for any damage, 60% were the same and 86% within 20%, but 8% differed by over a factor of 1.5, and those for a vacancy and an interstitial did about as well. In the same models a search in steps of 9.5% found a lower window of damage in a tenth of the cases, a median 30% lower. The PAW files' errors at short range are from two free atoms' energy in r²SCAN, in VASP at 400 eV, less that with all electrons, in PySCF. Of 24 relaxed vacancy–interstitial pairs that were drawn at random (in Al2O3, AlN, GaAs, Ge, MgO, Si3N4, SiC, SiGe, SiO2), and run for 0.5 ps at about 250 K, 24 lasted. ", "lab_check": "In crystals of this sort these thresholds haven't been checked against measurements. In oxides, the same method's least thresholds for O came out 60% and 72% under two measured ones.", "crystal_in_r²SCAN": {"name": "WSe2 (2H structure)", "axes_in_which_directions_are_indexed_Å": {"a": [3.305, 0.0, 0.0], "b": [-1.653, 2.863, 0.0], "c": [0.0, 0.0, 13.18]}, "volume_per_atom_Å³": 20.78, "masses_Da": {"W": 183.84, "Se": 78.97}, "shortest_distance_between_the_supercell's_images_Å": 15.8, "the_struck_atom's_bonds_Å": {"W": [2.53, 2.53, 2.53]}, "note": "The cell, and so its axes and volume, are r²SCAN+rVV10's.", "the_struck_atom's_Bader_charge": -0.55, "mean_Bader_charges": {"W": 1.09, "Se": -0.55}}, "direction": {"name": "random direction 6, along [0.8 −1 0.2 −0.14], 60° from pointing at a bonded neighbour", "unit_vector": [0.719, -0.616, -0.322], "atoms_near_its_line": [{"element": "W", "ahead_Å": 1.24, "aside_Å": 2.21}, {"element": "Se", "ahead_Å": 2.38, "aside_Å": 2.3}, {"element": "Se", "ahead_Å": 2.83, "aside_Å": 2.51}, {"element": "Se", "ahead_Å": 2.95, "aside_Å": 1.49}]}, "threshold_displacement_energy_in_r²SCAN": {"for_any_lasting_damage": {"eV": 15.0, "between_eV": [14.3, 15.7]}, "for_a_vacancy_and_an_interstitial": {"eV": 15.0, "between_eV": [14.3, 15.7]}, "about": "Each is the middle of the two kicks that it lies between. The second needs an empty site: one that is left over when as many sites as possible are each given an atom of their own, within 0.8 of their shortest bond, or 0.65 for an atom of another element that has a nearer site. The second is usually sought up to three times the first, or 153 eV. The first also counts switched bonds and swapped atoms, if they cost over 0.5 eV. Either counts damage among any of the crystal's elements, and not only the struck one."}, "kicks_tried_in_r²SCAN": [{"kick_eV": 6.91, "outcome": "no damage: the crystal healed", "farthest_move_of_the_struck_atom_Å": 1.49, "most_kinetic_energy_of_another_atom_eV": 1.3, "fs": 195, "steps": 40, "drift_in_energy_as_percent_of_the_kick": 0.5}, {"kick_eV": 9.95, "outcome": "no damage: the crystal healed", "farthest_move_of_the_struck_atom_Å": 2.89, "most_kinetic_energy_of_another_atom_eV": 1.3, "fs": 522, "steps": 91, "drift_in_energy_as_percent_of_the_kick": 1.2}, {"kick_eV": 11.9, "outcome": "no damage: the crystal healed", "farthest_move_of_the_struck_atom_Å": 3.29, "most_kinetic_energy_of_another_atom_eV": 1.5, "fs": 519, "steps": 95, "drift_in_energy_as_percent_of_the_kick": -1.8}, {"kick_eV": 14.3, "outcome": "no damage: the crystal healed", "farthest_move_of_the_struck_atom_Å": 3.68, "most_kinetic_energy_of_another_atom_eV": 1.4, "fs": 657, "steps": 115, "drift_in_energy_as_percent_of_the_kick": -2.2}, {"kick_eV": 15.7, "outcome": "damage (empty sites: 1 Se; atoms between sites or sharing one: 1 Se)", "farthest_move_of_the_struck_atom_Å": 5.12, "most_kinetic_energy_of_another_atom_eV": 1.5, "stored_energy_eV": 6.76, "fs": 1222, "steps": 185, "drift_in_energy_as_percent_of_the_kick": -3.3}, {"kick_eV": 17.2, "outcome": "damage (empty sites: 1 Se; atoms between sites or sharing one: 1 Se)", "farthest_move_of_the_struck_atom_Å": 5.92, "most_kinetic_energy_of_another_atom_eV": 1.8, "stored_energy_eV": 6.83, "fs": 791, "steps": 130, "drift_in_energy_as_percent_of_the_kick": -1.9}], "course_of_the_weakest_damaging_kick_in_r²SCAN": {"kick_eV": 15.7, "columns": ["fs", "the struck atom's distance from its site, Å", "its kinetic energy, eV", "the cell's potential energy, eV"], "rows": [[6.66, 0.41, 14.81, 0.89], [8.53, 0.52, 14.32, 1.38], [12.38, 0.74, 13.11, 2.57], [18.51, 1.08, 11.01, 4.59], [27.65, 1.51, 8.34, 6.95], [40.94, 2.06, 6.09, 8.12], [62.92, 2.8, 4.28, 9.02], [91.9, 3.55, 1.59, 11.97], [141.38, 3.9, 0.42, 11.52], [209.96, 3.69, 0.07, 10.53], [314.96, 3.49, 0.72, 11.01], [464.96, 3.72, 0.08, 10.15], [697.46, 4.21, 0.06, 9.84], [1042.46, 4.93, 0.03, 8.78]], "highest_potential_energy": {"eV": 12.23, "as_percent_of_the_kick": 78, "fs": 180.0, "the_struck_atom's_distance_from_its_site_Å": 3.75}, "most_kinetic_energy_of_another_atom": {"element": "Se", "eV": 1.54, "fs": 53.1}, "closest_approaches_Å": {"Se–Se": 2.05, "Se–W": 2.19, "W–W": 2.74}, "error_of_the_PAW_files_for_two_free_atoms_that_close_as_percent_of_the_kick": {"Se–Se": -0.1, "Se–W": 0.1}}, "what_it_leaves_in_r²SCAN": {"kick_eV": 15.7, "the_struck_atom_ends": "between sites, 5.0 Å from its start", "empty_sites": [{"element": "Se", "from_the_struck_atom's_site_Å": 0.0}], "atoms_out_of_place": 1, "those_atoms": [{"atom": "the struck Se (number 2)", "moved_Å": 4.99, "nearest_site": "Se", "from_that_site_Å": 1.89, "from_the_nearest_empty_site_or_its_periodic_image_Å": 4.99, "neighbours_Å": [["Se", 2.32], ["Se", 2.32]]}], "atoms_that_took_a_like_atom's_site": 0, "stored_energy_eV": 6.76, "stored_as_percent_of_the_kick": 43}, "energies_by_method": {"about": "Single points in VASP, without spin, on the r²SCAN structures from the kick of 15.7 eV, each less the perfect cell's energy in the same method. They show how far the methods agree on the energies behind the threshold, and aren't thresholds themselves.", "potential_energy_of_its_highest_frame": {"r²SCAN": {"eV": 12.23}, "PBEsol": {"eV": 11.22, "percent_over_r²SCAN": -8.2}, "RPBE": {"eV": 11.73, "percent_over_r²SCAN": -4.1}, "HSE06": {"eV": 12.38, "percent_over_r²SCAN": 1.2}, "with_other_settings": {"r²SCAN on four k-points": {"eV": 12.25, "percent_over_r²SCAN": 0.1}, "r²SCAN at 500 eV, with the PAW files W_sv_GW, Se_GW": {"eV": 12.21, "percent_over_r²SCAN": -0.2}}, "the_methods_agree_on_its_sign": true}, "energy_stored_in_the_relaxed_damage": {"r²SCAN": {"eV": 6.76}, "PBEsol": {"eV": 6.18, "percent_over_r²SCAN": -8.7}, "RPBE": {"eV": 6.58, "percent_over_r²SCAN": -2.6}, "HSE06": {"eV": 6.81, "percent_over_r²SCAN": 0.7}, "with_other_settings": {"r²SCAN on four k-points": {"eV": 6.77, "percent_over_r²SCAN": 0.2}, "r²SCAN at 500 eV, with the PAW files W_sv_GW, Se_GW": {"eV": 6.73, "percent_over_r²SCAN": -0.4}}, "the_methods_agree_on_its_sign": true}, "spin": "In r²SCAN, a start from parallel moments on the atoms around the damage finds no lower state with spin."}, "projectiles_from_r²SCAN's_threshold_for_any_damage": {"about": "The least energy with which each could hand a free atom of this element 15.0 eV, in one head-on collision. These aren't a real ion's thresholds: it loses energy on its way in and pushes on several atoms at once, but in a compound can hand on more by way of another element's atom.", "ions_eV": {"H": 301.0, "He": 81.7, "B": 35.4, "F": 24.0, "Ar": 16.8, "As": 15.0, "Xe": 16.0}, "electron_keV": 391.0}, "doubts": ["Some of these results are doubtful; see the notes after them."], "structures": {"about": "Lengths are in Å, positions are Cartesian, and atoms are counted from 0.", "primitive_cell": {"symbols": ["W", "W", "Se", "Se", "Se", "Se"], "cell": [[3.3054, 0.0, 0.0], [-1.6527, 2.8625, 0.0], [0.0, 0.0, 13.1797]], "positions": [[0.0, 1.9084, 3.2949], [1.6527, 0.9542, 9.8848], [0.0, 1.9084, 8.2177], [1.6527, 0.9542, 4.962], [1.6527, 0.9542, 1.6278], [0.0, 1.9084, 11.5519]]}, "struck_atom_of_the_primitive_cell": 2, "supercell_in_primitive_vectors": [[3, 2, -1], [2, 3, 1], [5, 0, 0]], "struck_atom_of_the_supercell": {"number": 2, "starts_at": [0.0, 1.908, 8.22]}, "supercell_after_the_kick_of_15.7_eV": {"symbols": ["W", "W", "Se", "Se", "Se", "Se", "W", "W", "Se", "Se", "Se", "Se", "W", "W", "Se", "Se", "Se", "Se", "W", "W", "Se", "Se", "Se", "Se", "W", "W", "Se", "Se", "Se", "Se", "W", "W", "Se", "Se", "Se", "Se", "W", "W", "Se", "Se", "Se", "Se", "W", "W", "Se", "Se", "Se", "Se", "W", "W", "Se", "Se", "Se", "Se", "W", "W", "Se", "Se", "Se", "Se", "W", "W", "Se", "Se", "Se", "Se", "W", "W", "Se", "Se", "Se", "Se", "W", "W", "Se", "Se", "Se", "Se", "W", "W", "Se", "Se", "Se", "Se", "W", "W", "Se", "Se", "Se", "Se", "W", "W", "Se", "Se", "Se", "Se", "W", "W", "Se", "Se", "Se", "Se", "W", "W", "Se", "Se", "Se", "Se", "W", "W", "Se", "Se", "Se", "Se", "W", "W", "Se", "Se", "Se", "Se", "W", "W", "Se", "Se", "Se", "Se", "W", "W", "Se", "Se", "Se", "Se", "W", "W", "Se", "Se", "Se", "Se", "W", "W", "Se", "Se", "Se", "Se", "W", "W", "Se", "Se", "Se", "Se"], "cell": [[6.6108, 5.7251, -13.1797], [1.6527, 8.5876, 13.1797], [16.5269, 0.0, 0.0]], "positions": [[-0.01, 1.91, 3.21], [1.57, 1.03, 10.1], [0.01, -2.82, 6.61], [1.64, 0.92, 4.86], [1.67, 1.03, 1.51], [0.01, 1.95, 11.81], [3.3, 1.92, 3.25], [4.94, 0.96, 9.92], [3.18, 1.89, 8.32], [4.93, 0.94, 4.93], [4.98, 0.96, 1.61], [3.33, 1.92, 11.64], [1.65, 4.77, 3.29], [3.28, 3.81, 9.95], [1.6, 4.68, 8.29], [3.3, 3.8, 4.95], [3.3, 3.84, 1.62], [1.63, 4.78, 11.6], [6.61, 1.9, 3.29], [8.27, 0.96, 9.88], [6.59, 1.91, 8.23], [8.26, 0.95, 4.96], [8.26, 0.95, 1.64], [6.63, 1.91, 11.56], [4.95, 4.77, 3.29], [6.61, 3.81, 9.9], [4.93, 4.77, 8.26], [6.61, 3.82, 4.95], [6.61, 3.8, 1.63], [4.96, 4.75, 11.58], [3.3, 7.63, 3.28], [4.97, 6.67, 9.94], [3.33, 7.63, 8.26], [4.98, 6.7, 4.93], [4.92, 6.65, 1.6], [3.29, 7.63, 11.57], [9.92, 1.91, 3.29], [11.6, 0.97, 9.92], [9.96, 1.91, 8.23], [11.59, 0.94, 4.93], [11.55, 0.96, 1.61], [9.92, 1.91, 11.56], [8.26, 4.76, 3.27], [9.94, 3.81, 9.91], [8.27, 4.8, 8.27], [9.92, 3.82, 4.95], [9.92, 3.8, 1.62], [8.27, 4.73, 11.58], [6.59, 7.62, 3.2], [8.27, 6.69, 9.98], [6.63, 7.68, 8.33], [8.26, 6.71, 4.89], [8.26, 6.64, 1.57], [6.6, 7.56, 11.67], [4.96, 10.5, 3.19], [6.54, 9.51, 10.1], [5.03, 10.52, 8.34], [6.65, 9.55, 4.8], [6.55, 9.49, 1.48], [4.89, 10.52, 11.68], [13.22, 1.92, 3.24], [14.97, 1.03, 10.1], [13.37, 1.89, 8.32], [14.88, 0.92, 4.86], [14.85, 1.03, 1.5], [13.21, 1.93, 11.64], [11.57, 4.77, 3.28], [13.26, 3.81, 9.95], [11.61, 4.77, 8.27], [13.22, 3.8, 4.94], [13.22, 3.84, 1.61], [11.58, 4.75, 11.59], [9.93, 7.62, 3.19], [11.58, 6.67, 9.94], [9.92, 7.68, 8.33], [11.55, 6.69, 4.92], [11.6, 6.65, 1.58], [9.95, 7.56, 11.68], [8.26, 10.42, 3.04], [10.01, 9.51, 10.11], [8.27, 10.52, 8.72], [9.88, 9.54, 4.79], [9.97, 9.49, 1.47], [8.27, 10.48, 11.77], [6.53, 13.41, 3.08], [8.27, 12.52, 10.2], [6.71, 13.46, 8.45], [8.26, 12.44, 4.49], [8.26, 12.43, 1.43], [6.55, 13.44, 11.76], [14.87, 4.77, 3.28], [16.53, 3.69, 10.01], [14.94, 4.68, 8.28], [16.52, 3.78, 4.92], [16.53, 3.85, 1.6], [14.91, 4.78, 11.6], [13.22, 7.62, 3.27], [14.9, 6.67, 9.9], [13.22, 7.63, 8.26], [14.86, 6.67, 4.95], [14.89, 6.68, 1.62], [13.26, 7.63, 11.58], [11.56, 10.49, 3.19], [13.23, 9.56, 9.93], [11.52, 10.52, 8.33], [13.18, 9.55, 4.91], [13.26, 9.52, 1.59], [11.66, 10.52, 11.69], [10.0, 13.4, 3.08], [11.56, 12.43, 10.01], [9.83, 13.46, 8.45], [11.52, 12.4, 4.85], [11.64, 12.39, 1.5], [10.0, 13.44, 11.76], [16.52, 7.63, 3.3], [18.17, 6.67, 9.9], [16.53, 7.62, 8.22], [18.18, 6.68, 4.96], [18.16, 6.68, 1.63], [16.53, 7.64, 11.55], [14.88, 10.49, 3.28], [16.54, 9.54, 9.88], [14.86, 10.5, 8.23], [16.52, 9.54, 4.96], [16.53, 9.53, 1.63], [14.91, 10.51, 11.56], [13.22, 13.35, 3.25], [14.88, 12.41, 9.89], [13.17, 13.36, 8.27], [14.85, 12.4, 4.94], [14.9, 12.4, 1.62], [13.27, 13.38, 11.59], [18.17, 10.49, 3.29], [19.84, 9.56, 9.93], [18.21, 10.5, 8.23], [19.87, 9.56, 4.92], [19.79, 9.52, 1.6], [18.16, 10.51, 11.56], [16.53, 13.36, 3.3], [18.19, 12.41, 9.89], [16.54, 13.36, 8.22], [18.2, 12.41, 4.95], [18.15, 12.4, 1.62], [16.53, 13.37, 11.55], [19.83, 13.35, 3.25], [21.51, 12.43, 10.01], [19.9, 13.36, 8.28], [21.53, 12.41, 4.86], [21.4, 12.39, 1.5], [19.8, 13.38, 11.59]]}}, "notes_on_the_results": {"doubts": ["At 15.7 eV the total energy drifted by -0.5 eV, or 3% of the kick."]}, "run_times": ["r²SCAN+rVV10 relaxation of the crystal's own cell in VASP (6 atoms): 767 s on 16 vCPUs (AMD EPYC).", "r²SCAN relaxation in VASP (150 atoms): 704 s on 32 vCPUs (AMD EPYC).", "a leg of a r²SCAN trajectory in VASP, 6 runs (150 atoms): 2,448 to 7,005 s each on 32 vCPUs (AMD EPYC, Intel Xeon).", "r²SCAN relaxation after a trajectory, in VASP, 2 runs (150 atoms): 480 to 711 s each on 32 vCPUs (AMD EPYC, Intel Xeon).", "single points in VASP (r²SCAN, PBEsol, RPBE), 3 runs (150 atoms): 282 to 481 s each on 32 vCPUs (AMD EPYC).", "single point in VASP (r²SCAN), 7 runs (150 atoms): 353 to 978 s each on 32 vCPUs (AMD EPYC, Intel Xeon).", "single points in VASP (r²SCAN, HSE06), 3 runs (150 atoms): 3,289 to 3,953 s each on 32 vCPUs (Intel Xeon).", "r²SCAN single point in VASP, with Bader's charges by critic2 (150 atoms): 245 s on 32 vCPUs (AMD EPYC)."]}